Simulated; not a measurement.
{"material": "Au(111) on Al₂O₃(11−20) (corundum structure)", "family": "metal films on oxides and halides", "design": {"metal": "Au(111)", "substrate": "Al2O3(11-20)"}, "interface": "Au(111) on Al₂O₃(11−20) (corundum structure)", "metal_structure": "fcc", "model": "A clean film on a clean face, at 0 K. It is strained to a common cell with at least six of its atoms to a layer, and never to a smaller one or a multiple of that, even where the two lattices match, so it usually meets the face at many different sites. The work of adhesion is the work to part them, or twice the metal's surface energy if that is less. The contact angle follows from it by the Young–Dupré equation.", "method": "r²SCAN+rVV10 with PAW at 450 eV, in the DFT code. The learned potential PET-MAD searched for the face's reconstruction and the film's placing, and DFT relaxed the lowest that it found, with the ceramic's lower half held and the film's outer layers rigid. There is no dipole correction. Each material's crystal and surface energy, and an insulator's band edges, were calculated once beforehand, and aren't among this design's timed runs.", "check_against_measurements": {"summary": "The work of adhesion was compared with published wetting, mostly read at second hand (Harding 1970, Ogino 1973, Li 1992, Gladkikh 2015, and others). Nearly all is of liquid drops, whose works were divided by 0.78, the median ratio of the liquids' measured tensions to the calculated surface energies. On 46 pairs, changes were 0.73 J/m² off, against 0.84 for predicting none, but changes of substrate alone were no better than predicting none, and Fe, Co and Ni on silica came out about 1 J/m² too low. So the least change is supported only for a change of metal. A single contact angle, fitted to all pairs, does better, at 0.60. Pairs that reacted in the laboratory were left out, though some are allowed here, such as Ti on MgO. The angle was not scored, and the height and the barrier are unchecked. Three pairs that were found later, on Y₂O₃ and BaTiO₃, were missed by 0.4 to 0.6 J/m², and leave those figures nearly as they are. Only 16 of the listed crystals were compared, so the rest are unchecked, as are films of Sb, Bi and compounds.", "properties": {"work of adhesion": {"bar": "missed, with an error in a change of 0.73 J/m² where at most 0.45 was allowed, and 73% of signs right where 80% were needed", "least_change_taken_as_resolved": "0.8 J/m²"}}, "failed": {"a work of adhesion's change between two substrates": "an error in a change of 0.68 J/m², against a bar of 0.45 and 0.60 for predicting no change"}}, "work_of_adhesion_J_per_m2": 0.67, "work_to_part_J_per_m2": 0.67, "work_to_part_before_sides_relax_J_per_m2": 0.73, "work_to_part_by_PET_MAD_J_per_m2": 0.15, "contact_angle_degrees": 117, "metal_surface_energy_J_per_m2": 1.22, "ceramic_surface_energy_mean_of_both_faces_J_per_m2": 2.51, "first_layer_above_highest_ceramic_atom_angstrom": 2.29, "first_layer_to_nearest_ceramic_atom": {"Au–O": {"least_angstrom": 2.37, "mean_angstrom": 2.89}, "Au–Al": {"least_angstrom": 3.33, "mean_angstrom": 3.47}}, "area_angstrom2": 71.2, "film_principal_strains": [0.0481, -0.0672], "angle_as_laid_between_film_shortest_in_plane_bond_and_face_shortest_repeat_degrees": 27.2, "k_mesh": [5, 2, 1], "electron_barrier_with_HSE06_edges_eV": 3.44, "ceramic_HSE06_gap_on_its_mesh_eV": 8.16, "barrier_range_over_the_middle_atoms_eV": 0.32, "barrier_definition": "The bulk's HSE06 conduction edge, lined up on the electrostatic potential at the slab's middle atoms, less the slab's r²SCAN+rVV10 Fermi level. The range is the span of those atoms' line-ups. That span is between single sites of a thin, relaxed slab, and isn't the mean's error. In 101 test designs the innermost atoms alone moved the mean by at most about 0.25 eV.", "bulk_HSE06_and_r2SCAN_edges_seconds_on_16_CPUs": 27, "structure_relaxed_by_PET_MAD": {"cell_angstrom": [[0.521, 5.094, 0.0], [-13.972, 0.0, 0.0], [0.0, 0.0, 29.73]], "elements": ["O", "O", "O", "O", "O", "O", "Al", "Al", "Al", "Al", "Al", "Al", "Al", "Al", "O", "O", "O", "O", "O", "O", "O", "O", "O", "O", "O", "O", "Al", "Al", "Al", "Al", "Al", "Al", "Al", "Al", "O", "O", "O", "O", "O", "O", "O", "O", "O", "O", "O", "O", "Al", "Al", "Al", "Al", "Al", "Al", "Al", "Al", "O", "O", "O", "O", "O", "O", "O", "O", "O", "O", "O", "O", "Al", "Al", "Al", "Al", "Al", "Al", "Al", "Al", "O", "O", "O", "O", "O", "O", "Au", "Au", "Au", "Au", "Au", "Au", "Au", "Au", "Au", "Au", "Au", "Au", "Au", "Au", "Au", "Au", "Au", "Au", "Au", "Au", "Au", "Au", "Au", "Au", "Au", "Au", "Au", "Au", "Au", "Au", "Au", "Au", "Au", "Au", "Au", "Au", "Au", "Au", "Au", "Au"], "positions_angstrom": [[-1.228, 5.091, 5.5], [-8.213, 5.091, 5.5], [-4.003, 1.808, 5.752], [-10.989, 1.808, 5.752], [-5.955, 3.285, 5.753], [-12.941, 3.285, 5.753], [-2.392, 1.327, 6.387], [-9.378, 1.327, 6.387], [-0.582, 3.762, 6.388], [-7.568, 3.762, 6.388], [-4.218, 3.486, 6.476], [-11.204, 3.486, 6.476], [-5.741, 1.606, 6.475], [-12.727, 1.606, 6.475], [-0.517, 1.777, 7.044], [-7.503, 1.777, 7.044], [-2.457, 3.316, 7.046], [-9.443, 3.316, 7.046], [-4.719, 5.094, 7.277], [-11.705, 5.094, 7.277], [-4.98, 2.546, 7.971], [-11.966, 2.546, 7.971], [-0.229, 4.333, 8.097], [-7.215, 4.333, 8.097], [-2.744, 0.761, 8.097], [-9.729, 0.761, 8.097], [-5.553, 4.073, 8.82], [-12.538, 4.073, 8.82], [-4.406, 1.021, 8.821], [-11.392, 1.021, 8.821], [-0.939, 1.064, 8.76], [-7.925, 1.064, 8.76], [-2.034, 4.03, 8.76], [-9.02, 4.03, 8.76], [-6.23, 0.78, 9.521], [-13.216, 0.78, 9.521], [-3.728, 4.314, 9.521], [-10.714, 4.314, 9.521], [-1.486, 2.547, 9.713], [-8.472, 2.547, 9.713], [-1.747, 0.0, 10.292], [-8.733, 0.0, 10.292], [-3.993, 1.761, 10.495], [-10.978, 1.762, 10.495], [-5.965, 3.334, 10.496], [-12.954, 3.333, 10.493], [-2.298, 1.488, 11.215], [-9.281, 1.49, 11.214], [-0.677, 3.605, 11.212], [-7.663, 3.607, 11.217], [-4.147, 3.58, 11.159], [-11.132, 3.579, 11.163], [-5.813, 1.515, 11.161], [-12.8, 1.517, 11.158], [-0.495, 1.783, 11.896], [-7.477, 1.782, 11.894], [-2.481, 3.311, 11.892], [-9.464, 3.313, 11.898], [-4.717, 5.095, 12.04], [-11.709, 5.094, 12.035], [-4.98, 2.546, 12.755], [-11.966, 2.549, 12.748], [-0.268, 4.31, 12.968], [-7.25, 4.318, 12.964], [-2.709, 0.779, 12.961], [-9.694, 0.786, 12.961], [-5.478, 4.134, 13.537], [-12.469, 4.132, 13.552], [-4.476, 0.965, 13.552], [-11.462, 0.957, 13.524], [-0.863, 1.183, 13.588], [-7.85, 1.176, 13.586], [-2.112, 3.917, 13.58], [-9.092, 3.906, 13.597], [-6.234, 0.72, 14.25], [-13.217, 0.733, 14.237], [-3.722, 4.37, 14.244], [-10.713, 4.368, 14.239], [-1.508, 2.544, 14.49], [-8.452, 2.545, 14.491], [-9.702, 7.662, 16.956], [-8.558, 5.142, 16.95], [-12.447, 7.726, 16.879], [-11.352, 5.152, 17.02], [-15.262, 7.665, 16.933], [-14.156, 5.111, 16.962], [-18.08, 7.671, 16.865], [-16.941, 5.144, 16.968], [-20.87, 7.699, 16.947], [-19.746, 5.115, 16.988], [-9.985, 4.25, 19.435], [-8.318, 6.803, 19.424], [-12.788, 4.251, 19.439], [-11.121, 6.803, 19.431], [-15.584, 4.239, 19.41], [-13.909, 6.804, 19.389], [-18.373, 4.252, 19.42], [-16.697, 6.808, 19.386], [-21.166, 4.251, 19.423], [-19.493, 6.809, 19.401], [-9.795, 5.938, 21.863], [-8.658, 3.391, 21.863], [-12.589, 5.938, 21.863], [-11.452, 3.391, 21.863], [-15.383, 5.938, 21.863], [-14.246, 3.391, 21.863], [-18.178, 5.938, 21.863], [-17.041, 3.391, 21.863], [-20.972, 5.938, 21.863], [-19.835, 3.391, 21.863], [-9.621, 7.636, 24.23], [-8.484, 5.089, 24.23], [-12.416, 7.636, 24.23], [-11.279, 5.089, 24.23], [-15.21, 7.636, 24.23], [-14.073, 5.089, 24.23], [-18.004, 7.636, 24.23], [-16.867, 5.089, 24.23], [-20.798, 7.636, 24.23], [-19.662, 5.089, 24.23]]}, "structure_relaxed_by_DFT": {"cell_angstrom": [[0.521, 5.094, 0.0], [-13.972, 0.0, 0.0], [0.0, 0.0, 29.73]], "elements": ["O", "O", "O", "O", "O", "O", "Al", "Al", "Al", "Al", "Al", "Al", "Al", "Al", "O", "O", "O", "O", "O", "O", "O", "O", "O", "O", "O", "O", "Al", "Al", "Al", "Al", "Al", "Al", "Al", "Al", "O", "O", "O", "O", "O", "O", "O", "O", "O", "O", "O", "O", "Al", "Al", "Al", "Al", "Al", "Al", "Al", "Al", "O", "O", "O", "O", "O", "O", "O", "O", "O", "O", "O", "O", "Al", "Al", "Al", "Al", "Al", "Al", "Al", "Al", "O", "O", "O", "O", "O", "O", "Au", "Au", "Au", "Au", "Au", "Au", "Au", "Au", "Au", "Au", "Au", "Au", "Au", "Au", "Au", "Au", "Au", "Au", "Au", "Au", "Au", "Au", "Au", "Au", "Au", "Au", "Au", "Au", "Au", "Au", "Au", "Au", "Au", "Au", "Au", "Au", "Au", "Au", "Au", "Au"], "positions_angstrom": [[-1.228, 5.091, 5.5], [-8.213, 5.091, 5.5], [-4.003, 1.808, 5.752], [-10.989, 1.808, 5.752], [-5.955, 3.285, 5.753], [-12.941, 3.285, 5.753], [-2.392, 1.327, 6.387], [-9.378, 1.327, 6.387], [-0.582, 3.762, 6.388], [-7.568, 3.762, 6.388], [-4.218, 3.486, 6.476], [-11.204, 3.486, 6.476], [-5.741, 1.606, 6.475], [-12.727, 1.606, 6.475], [-0.517, 1.777, 7.044], [-7.503, 1.777, 7.044], [-2.457, 3.316, 7.046], [-9.443, 3.316, 7.046], [-4.719, 5.094, 7.277], [-11.705, 5.094, 7.277], [-4.98, 2.546, 7.971], [-11.966, 2.546, 7.971], [-0.229, 4.333, 8.097], [-7.215, 4.333, 8.097], [-2.744, 0.761, 8.097], [-9.729, 0.761, 8.097], [-5.553, 4.073, 8.82], [-12.538, 4.073, 8.82], [-4.406, 1.021, 8.821], [-11.392, 1.021, 8.821], [-0.939, 1.064, 8.76], [-7.925, 1.064, 8.76], [-2.034, 4.03, 8.76], [-9.02, 4.03, 8.76], [-6.23, 0.78, 9.521], [-13.216, 0.78, 9.521], [-3.728, 4.314, 9.521], [-10.714, 4.314, 9.521], [-1.486, 2.547, 9.713], [-8.472, 2.547, 9.713], [-1.746, 0.001, 10.28], [-8.731, -0.0, 10.281], [-3.989, 1.762, 10.48], [-10.973, 1.763, 10.478], [-5.969, 3.332, 10.48], [-12.956, 3.331, 10.477], [-2.295, 1.488, 11.214], [-9.28, 1.489, 11.212], [-0.674, 3.606, 11.211], [-7.662, 3.607, 11.216], [-4.152, 3.579, 11.164], [-11.135, 3.577, 11.168], [-5.806, 1.515, 11.166], [-12.794, 1.517, 11.165], [-0.495, 1.785, 11.882], [-7.476, 1.781, 11.879], [-2.48, 3.313, 11.874], [-9.461, 3.312, 11.883], [-4.718, 5.094, 12.025], [-11.706, 5.093, 12.017], [-4.978, 2.546, 12.709], [-11.963, 2.547, 12.701], [-0.261, 4.32, 12.935], [-7.243, 4.325, 12.936], [-2.71, 0.772, 12.935], [-9.697, 0.776, 12.933], [-5.476, 4.124, 13.544], [-12.471, 4.121, 13.552], [-4.475, 0.972, 13.552], [-11.462, 0.959, 13.526], [-0.861, 1.176, 13.578], [-7.851, 1.161, 13.568], [-2.107, 3.935, 13.556], [-9.09, 3.919, 13.582], [-6.227, 0.731, 14.214], [-13.207, 0.744, 14.196], [-3.725, 4.359, 14.205], [-10.719, 4.352, 14.202], [-1.505, 2.556, 14.438], [-8.448, 2.543, 14.447], [-9.839, 7.734, 16.759], [-8.687, 5.23, 16.702], [-12.564, 7.819, 16.667], [-11.477, 5.247, 16.835], [-15.397, 7.743, 16.767], [-14.288, 5.177, 16.726], [-18.208, 7.754, 16.641], [-17.058, 5.25, 16.756], [-20.986, 7.812, 16.742], [-19.881, 5.202, 16.783], [-10.031, 4.274, 19.155], [-8.361, 6.834, 19.139], [-12.842, 4.277, 19.164], [-11.17, 6.827, 19.174], [-15.641, 4.261, 19.139], [-13.95, 6.828, 19.123], [-18.423, 4.284, 19.138], [-16.75, 6.839, 19.133], [-21.218, 4.276, 19.146], [-19.544, 6.834, 19.13], [-9.711, 5.877, 21.52], [-8.574, 3.33, 21.52], [-12.505, 5.877, 21.52], [-11.368, 3.33, 21.52], [-15.299, 5.877, 21.52], [-14.162, 3.33, 21.52], [-18.094, 5.877, 21.52], [-16.957, 3.33, 21.52], [-20.888, 5.877, 21.52], [-19.751, 3.33, 21.52], [-9.537, 7.575, 23.888], [-8.4, 5.028, 23.888], [-12.331, 7.575, 23.888], [-11.194, 5.028, 23.888], [-15.126, 7.575, 23.888], [-13.989, 5.028, 23.888], [-17.92, 7.575, 23.888], [-16.783, 5.028, 23.888], [-20.714, 7.575, 23.888], [-19.578, 5.028, 23.888]]}, "run_times": ["search of a film's placings with PET-MAD (120 atoms): 58 s on 16 vCPUs (AMD EPYC).", "r²SCAN+rVV10 relaxation of a slab, 5 runs (40 to 120 atoms): 40 to 707 s each on 16 vCPUs (AMD EPYC, Intel Xeon).", "r²SCAN+rVV10 levels of a slab (120 atoms): 69 s on 16 vCPUs (Intel Xeon)."]}